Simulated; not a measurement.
{"formula": "Ba2Au3ZnGe4", "space_group": "P-4m2", "property": "orbital make-up of the electronic states", "method": {"name": "r²SCAN, with Löwdin's projections of the states", "program": "our DFT code", "known_error": "In our tests on 61 crystals, our DFT code and VASP agreed within 0.05 eV on a centre and 1 point on a share nine times in ten, but another choice of orbitals often changes a share by 10 to 60% of itself, and typically moves a centre by 0.1 eV, or by 0.3 for an early metal's d and 0.7 for a metal's p."}, "notes": ["Our DFT code projects the states on free atoms' orbitals, made orthogonal by Löwdin's method, and our own script averages over energy, so counts and shares are approximate.", "A shell's centre is the mean energy of the middle 80% of its filled states, over all its element's atoms, and its marks are the means around their 10% and 90% points. Its count includes its share of the bonds, so a formally empty shell has one too.", "In our tests against measurement (in arXiv:1505.05245 and arXiv:2007.11150), r²SCAN put the d states of Zn and Cd 1.6 to 3.2 eV too high.", "Energies are from the Fermi level, and states are counted down to −12 eV, or −17 for Ba 5p, Zn 3d, Ge 4s and Ge 4p. A shell may have gaps between its marks, so its centre is a mean and needn't be a level. Weight in a distant band can pull a mark far out, and the centre too.", "Densities of states are of both spins, and are converged to about 5%, except beside narrow peaks and in dips. Those at the Fermi level are averaged over about 0.1 eV, so beside a steep edge they take in its tail.", "The rest of the states lies in shells that aren't named, such as most elements' outer s, or in no orbital, as between the atoms. Most metals' empty p shells aren't projected on, so their neighbours' counts and shares take in part of that weight.", "The empty d shell of Ba is projected on for the shares, and not for the counts.", "The d shell of Ba is wide enough to take in part of the neighbours' states, so its weight at the Fermi level can be too high.", "These states are calculated without spin–orbit coupling, which would split Au 5d and Ba 5p."], "structure": {"cell": {"a": 4.569, "c": 10.776}, "sites": [["Ba", "2g", 0, 0.5, 0.2491], ["Au", "1a", 0, 0, 0], ["Au", "2g", 0, 0.5, 0.6251], ["Zn", "1b", 0.5, 0.5, 0], ["Ge", "1c", 0.5, 0.5, 0.5], ["Ge", "1d", 0, 0, 0.5], ["Ge", "2g", 0, 0.5, 0.8715]], "relaxed_in": "r²SCAN", "starting_structure": "a calculated one from the Alexandria database"}, "values": {"filled_shells": {"Ba 5p": {"electrons_per_atom": 6.0, "centre_eV": -13.41, "lower_mark_eV": -13.6, "upper_mark_eV": -12.3}, "Au 5d": {"electrons_per_atom": 9.6, "centre_eV": -5.0, "lower_mark_eV": -6.1, "upper_mark_eV": -3.4}, "Zn 3d": {"electrons_per_atom": 10.0, "centre_eV": -7.37, "lower_mark_eV": -7.5, "upper_mark_eV": -7.2}, "Ge 4s": {"electrons_per_atom": 1.7, "centre_eV": -8.27, "lower_mark_eV": -10.3, "upper_mark_eV": -2.6}, "Ge 4p": {"electrons_per_atom": 3.3, "centre_eV": -2.85, "lower_mark_eV": -6.7, "upper_mark_eV": -0.5}}, "states_at_the_fermi_level_per_eV_per_atom": 0.38, "mean_states_per_eV_per_atom_in_ranges_from_the_fermi_level": {"−1.5 to 0 eV": 0.49, "−0.3 to 0 eV": 0.36, "0 to 0.3 eV": 0.37, "0 to 1.5 eV": 0.28}, "shares_at_the_fermi_level_percent": {"Ge 4p": 54, "Ba 5d": 19, "Au 5d": 10, "Ge 4s": 5, "the rest": 11}, "states_at_the_fermi_level_per_eV_per_atom_of_its_element": {"Ba 5d": 0.36, "Au 5d": 0.13, "Zn 3d": 0.012, "Ge 4s": 0.047, "Ge 4p": 0.51}}, "ground_state": {"method": "r²SCAN", "program": "our DFT code", "energy_above_hull_meV_per_atom": 20, "magnetic_order": "none"}, "notes_on_the_results": {"notes": ["Within 1.5 eV of the Fermi level the density of states, per eV and atom and averaged over about 0.1 eV, is highest (0.58) at −0.95 eV. It stays above half of that from −2.93 to +0.33 eV, which reaches beyond those 1.5 eV. Within 1.5 eV of the Fermi level it is lowest (0.17) at the upper end of that range."]}, "run_times": {"this_property": ["Our DFT code, r²SCAN single point with density of states, 2 runs (10 atoms, 256 k-points, 1,350-point k-mesh for the density of states): 38 to 41 s each on 16 vCPUs (AMD EPYC).", "Of these, the runs added for the analysis of the shells (methods run: r²SCAN) used 11 vCPU-minutes.", "Of these, the runs added for the analysis of the Fermi level (methods run: r²SCAN) used 10 vCPU-minutes.", "A calculation may also rest on runs that weren't added for it."]}}